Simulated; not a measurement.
{"formula": "NdTl", "space_group": "Pm-3m", "property": "optical response and colour of a metal", "method": {"name": "r²SCAN", "program": "our DFT code", "known_error": "In our tests on 21 metals, its reflectance near 633 nm missed the measured one by 4 percentage points in the median, but by 19 to 28 in copper, TiN and AuAl₂, and in an earlier test by 38 in VN."}, "notes": ["The spectrum is that of independent particles, without local fields or spin–orbit coupling. The free electrons' damping isn't calculated, but taken as 0.1 eV. The transitions between bands are smeared by 0.1 eV, and their lifetimes, which would smooth peaks and dips, are left out.", "A reflectance is a flat surface's at normal incidence, and the colour is that of its mirror reflection in daylight. They and ε are means over polarisations. The film is free-standing and has that mean ε, and the sunlight is AM1.5G. The sphere is far smaller than the wavelength, and a value for a range is a mean over photon energy.", "The 4f electrons of Nd are held in the core, so every transition from or to them is missing.", "The lowest plasmon is taken as the first energy at which ε₁ rises through zero with an ε₂ under 2, or under 5 if that zero is sharp. The strongest peak of energy loss can lie far higher.", "The remaining notes are on the crystal's structure and ground state.", "Nd is calculated as trivalent, with its 4f electrons held in the core, so their moment and levels are left out. Its PAW file is pslibrary's, regenerated with an added f projector that was set by agreement with VASP.", "The ground state's values with spin–orbit coupling are our DFT code's without it, plus the changes that VASP finds in r²SCAN, since our DFT code can't add it with our PAW files that hold 4f electrons in the core."], "values": {"unscreened_plasma_energy_of_free_electrons_eV": 3.55, "lowest_plasmon_eV": 4.23, "interband_onset_eV": null, "width_of_clear_window_above_plasmon_eV": 0.0, "reflectance_percent": {"450 nm": 62, "550 nm": 63, "633 nm": 62, "650 nm": 62}, "permittivity_at_633_nm": {"ε1": -5.5, "ε2": 25}, "interband_ε2": {"0.5 eV": 23, "0.75 eV": 36, "1 eV": 48, "1.25 eV": 46, "1.5 eV": 35, "2 eV": 25, "3 eV": 10, "5 eV": 10}, "plasmonic_quality_−ε1/ε2_at_633_nm": 0.22, "colour_CIELAB": {"L*": 83, "a*": -1, "b*": 2, "C*": 2}, "sunlight_absorbed_by_an_opaque_piece_percent": 38, "daylight_through_a_10_nm_film_percent": 20, "absorption_of_a_small_sphere_in_water_um2_per_um3": {"400 to 700 nm": 17, "700 to 1350 nm": 3.7}, "mean_interband_ε2_from_800_to_2500_nm": 40}, "structure": {"cell": {"a": 3.886}, "sites": [["Nd", "1a", 0, 0, 0], ["Tl", "1b", 0.5, 0.5, 0.5]], "relaxed_in": "r²SCAN", "starting_structure": "a measured one from the Crystallography Open Database"}, "ground_state": {"method": "r²SCAN", "program": "our DFT code", "energy_above_hull_meV_per_atom": 0, "magnetic_order_without_4f_moments": "none"}, "notes_on_the_results": {"notes": ["The mean ε₁ first rises through zero at 0.45 eV, but with an ε₂ of 31 that is too damped to count as a plasmon. The lowest zero that is sharp, or has little loss, is the plasmon at 4.23 eV.", "Up to 8 eV, the mean ε₂ of the transitions between bands has local peaks of 52 at 1.1 eV, 14 at 3.4 eV and 10 at 5.0 eV. It is already over 1 at 0.3 eV, the lowest energy that is looked at, so no onset is given. It is over 1 at the plasmon, so no clear window, in which it would stay under 1, opens there.", "Between 0.5 and 5 eV, a small sphere of it in water absorbs with its most prominent peak at 4.00 eV, where its cross-section for each volume is 105 μm² per μm³ and ε is −3.0 + 4.0i. The sphere's plasmon needs ε₁ near −3.5 and a small ε₂."]}, "run_times": {"this_property": ["Our DFT code, r²SCAN single point with independent-particle optics (2 atoms, 11×11×11 k-mesh, 22 empty bands): 21 s on 4 vCPUs (AMD EPYC)."]}}